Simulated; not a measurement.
{"reaction": "Si(nPr)(OMe)3 → SiH(OMe)3 + propene", "what": "β-Hydride elimination from nPr in trimethoxy(propyl)silane, in the gas", "ligands": {"nPr": "propyl", "OMe": "methoxo"}, "about": "Each species is calculated as one uncharged molecule in vacuum, in its lowest form found, whatever its form in a real solid, liquid or vapour. Molecules are chosen to fill series, and some have never been made.", "series": ["β-Hydride elimination from nPr in M(nPr)(OMe)3, in the gas", "β-Hydride elimination from X in Si(OMe)3X, in the gas", "β-Hydride elimination from nPr in Si(nPr)Z3, in the gas"], "method": {"program": "The DFT code, in Gaussian basis sets, with all electrons and scalar relativity (X2C).", "structures": "Shapes, conformers and spins were searched with the learned potential OrbMol-v2. The lowest few of each spin were then relaxed in PBE0-D3(BJ), which also gave the harmonic vibrations. That used x2c-TZVPPall on C and H, and the energies' basis on other atoms.", "energies": "Single points on those structures, each with a search for lower electronic states, in x2c-TZVPPall (quadruple zeta from K on) with added diffuse functions, and with no counterpoise correction. Open shells are unrestricted, and so is a singlet where that lowers it. Each species has the spin that is lowest in ωB97M-V, which is the main method. ωB97M(2) is a double hybrid.", "CCSD(T)": "On restricted Hartree–Fock orbitals, in x2c-TZVPPall, plus MP2's change on going to x2c-QZVPPall with added diffuse functions. Hf to Hg instead have cc-pwCVTZ-PP and cc-pwCVQZ-PP, with core potentials. The valence is correlated, with any shells just under it, and the rest is frozen. It isn't extrapolated to a complete basis.", "thermal_terms": "An ideal gas at 1 bar, of rigid rotors with PBE0-D3(BJ)'s unscaled harmonic vibrations. The entropy of modes under about 100 cm⁻¹ is damped by Grimme's formula. Only one conformer counts, so entropies and free energies of floppy molecules are rough. All the methods share these terms, and the spin–orbit shift.", "charges_and_bond_orders": "Intrinsic charges and spin populations come from the DFT code's own form of intrinsic atomic orbitals, and bond orders are Wiberg–Mayer indices in similar orbitals.", "spin_orbit_coupling": "Only degenerate radicals' first-order lowering is counted, from their PBE0 orbitals, or for a free atom from the DFT code's built-in PBE atom."}, "check_against_measurements": "This kind of step is unchecked, as the check had no such case. On 16 measured enthalpies of reductive elimination (of H2, CH4, SiH4 or a halogen, mostly from groups 13 and 14), ωB97M-V is off by a mean of 11 kJ/mol (3.7%), and passes the marks that were set beforehand.", "check_of_the_search": "Of 139 random reactions that were searched again, with 2.5 times the effort and other random starts, 0 of 263 species and 2 of 32 saddles came out over 4 kJ/mol lower. The largest fall in a barrier was 41 kJ/mol (13%). The reaction enthalpies moved by a mean of 0.1 kJ/mol (0.04%). That leaves out 1 whose repeat hadn't ended.", "products_less_reactants": {"enthalpy_at_298_K_kJ_per_mol": {"ωB97M-V": 127.2, "PBE0-D3(BJ)": 136.8, "r²SCAN-D4": 128.8, "ωB97M(2)": 126.2, "CCSD(T)": 121.9}, "agreement": "The 5 values agree on its sign. They span 15 kJ/mol, or 12% of ωB97M-V's.", "its_parts_kJ_per_mol": {"ωB97M-V electronic energy": 141.6, "spin–orbit shift": 0.0, "PBE0-D3(BJ) zero-point energy": -15.6, "heating to 298 K": 1.2}, "PBE0-D3(BJ)_entropy_at_298_K_J_per_mol_K": 177, "ωB97M-V_Gibbs_energy_at_1_bar_kJ_per_mol": {"298 K": 74, "500 K": 36, "700 K": -2}, "D3(BJ)_dispersion's_part_of_PBE0's_value_kJ_per_mol": 14.0}, "barrier": {"path": "One step, in the reactant's spin, in which a hydrogen moves from the ligand's β carbon to the centre, through a four-membered ring. No other mechanism was searched, and one may be faster.", "search": "It's the lowest found in 40 tries with the learned potential OrbMol-v2, refined in PBE0-D3(BJ). Only the potential's own saddle, which lies close by, was followed downhill to both sides.", "check_against_measurements": "This reaction counts as unchecked, as the check had too few cases like it. A check on 9 measured activation energies (of β-hydride elimination from alkyls of B, Al and Ga, and of the decay of SiH4, Si2H6 and GeH4) missed its marks, as only 5 gave a saddle in PBE0. With ωB97M-V added for such saddles, 9 of the same cases give one, and ωB97M-V is off by a mean of 10 kJ/mol (6.3%), and most on Si2H6, whose saddle lies under its products. Its changes between like molecules are 83% off, and too few are clear for a verdict.", "from_the_separate_reactants_to_the_saddle_without_tunnelling": {"enthalpy_at_298_K_kJ_per_mol": {"ωB97M-V": 321.2, "PBE0-D3(BJ)": 312.8, "r²SCAN-D4": 301.7, "ωB97M(2)": 326.2, "CCSD(T)": 327.7}, "agreement": "The 5 values agree on its sign. They span 26 kJ/mol, or 8% of ωB97M-V's.", "its_parts_kJ_per_mol": {"ωB97M-V electronic energy": 334.6, "spin–orbit shift": 0.0, "PBE0-D3(BJ) zero-point energy": -10.2, "heating to 298 K": -3.2}, "PBE0-D3(BJ)_entropy_at_298_K_J_per_mol_K": -27, "ωB97M-V_Gibbs_energy_at_1_bar_kJ_per_mol": {"298 K": 329, "500 K": 332, "700 K": 334}, "D3(BJ)_dispersion's_part_of_PBE0's_value_kJ_per_mol": -4.7}, "saddle_in_PBE0-D3(BJ)": {"imaginary_wavenumber_cm⁻¹": 560, "breaking": [{"bond": "C–H", "length_Å": 1.788, "order": 0.17}, {"bond": "Si–C", "length_Å": 2.139, "order": 0.36}], "forming": [{"bond": "Si–H", "length_Å": 1.587, "order": 0.51}], "moving_hydrogen's_intrinsic_charge_e": -0.21, "centre's_intrinsic_charge_e": 1.56, "atoms_Å": "Si 0.000 0.000 0.000; C 2.665 -1.624 -0.825; C 2.112 -0.248 -0.930; C 2.042 0.620 0.144; H 3.753 -1.548 -0.916; H 2.289 -2.276 -1.612; H 2.431 -2.065 0.143; H 2.046 0.172 -1.929; H 0.463 -0.859 -1.251; H 2.339 0.280 1.128; H 2.001 1.688 -0.024; C -0.480 2.299 1.406; O -0.343 0.910 1.364; H -0.721 2.590 2.431; H -1.273 2.646 0.740; H 0.448 2.814 1.124; C -1.141 0.740 -2.392; O -0.910 0.934 -1.027; H -2.215 0.660 -2.574; H -0.759 1.594 -2.959; H -0.657 -0.171 -2.764; C -0.618 -1.689 2.055; O -0.259 -1.470 0.708; H -0.716 -2.766 2.198; H -1.566 -1.207 2.301; H 0.141 -1.305 2.741"}}, "rates": {"method": "Transition-state theory for this one path, with no tunnelling or recrossing. It's capped where the step or its reverse would outrun the collisions of hard spheres 5 Å across. It's the forward rate alone, in the high-pressure limit, so a small molecule at a reactor's pressure can be far slower, and a surface far faster. The rates aren't checked against measurements, and an error of 10 kJ/mol changes one 8-fold at 300 °C. The methods share their entropies, whose error can be tenfold too, and isn't in the spread.", "200 °C": {"log10_of_the_rate_per_s": {"ωB97M-V": -23.6, "PBE0-D3(BJ)": -22.7, "r²SCAN-D4": -21.5, "ωB97M(2)": -24.2, "CCSD(T)": -24.3}, "spread_across_methods_in_powers_of_ten": 2.9, "in_ωB97M-V": {"set_by": "the saddle", "ΔH_kJ_per_mol": 321, "log10_of_the_prefactor_of_exp(−ΔH/RT)_per_s": 11.8}}, "300 °C": {"log10_of_the_rate_per_s": {"ωB97M-V": -17.2, "PBE0-D3(BJ)": -16.5, "r²SCAN-D4": -15.5, "ωB97M(2)": -17.7, "CCSD(T)": -17.8}, "spread_across_methods_in_powers_of_ten": 2.4, "in_ωB97M-V": {"set_by": "the saddle", "ΔH_kJ_per_mol": 320, "log10_of_the_prefactor_of_exp(−ΔH/RT)_per_s": 12.0}}, "400 °C": {"log10_of_the_rate_per_s": {"ωB97M-V": -12.7, "PBE0-D3(BJ)": -12.1, "r²SCAN-D4": -11.2, "ωB97M(2)": -13.1, "CCSD(T)": -13.2}, "spread_across_methods_in_powers_of_ten": 2.0, "in_ωB97M-V": {"set_by": "the saddle", "ΔH_kJ_per_mol": 320, "log10_of_the_prefactor_of_exp(−ΔH/RT)_per_s": 12.1}}}, "species": [{"species": "Si(nPr)(OMe)3", "name": "trimethoxy(propyl)silane", "formula": "C6H16O3Si", "spin": "singlet", "starts_relaxed": {"by the learned potential": 40, "by DFT, until clearly higher": 3}, "in_PBE0-D3(BJ)": {"bonds_to_the_centre": [{"ligand": "nPr", "count": 1, "distances_Å": {"Si–C": 1.853}, "bond_order": 0.82, "relaxed_force_constant_N_per_m": 302, "ligand's_intrinsic_charge_e": -0.31}, {"ligand": "OMe", "count": 2, "distances_Å": {"Si–O": 1.631}, "bond_order": 0.78, "relaxed_force_constant_N_per_m": 480, "ligand's_intrinsic_charge_e": -0.46}, {"ligand": "OMe", "count": 1, "distances_Å": {"Si–O": 1.642}, "bond_order": 0.75, "relaxed_force_constant_N_per_m": 454, "ligand's_intrinsic_charge_e": -0.47}], "angles_degrees": {"C–Si–O": [107, 112, 113], "O–Si–O": [105, 108, 112]}, "centre's_charge_e": {"intrinsic": 1.69, "Bader": 3.17}, "dipole_moment_D": 0.99, "highest_filled_level_eV": -7.83, "orbital_gap_eV": 7.65, "zero_point_energy_kJ_per_mol": 585.2, "entropy_at_298_K_J_per_mol_K": 517, "strongest_harmonic_infrared_bands_[cm⁻¹,km/mol]": [[839, 123], [1147, 555], [1216, 248], [3017, 122], [3116, 145]], "atoms_Å": "Si 0.000 0.000 0.000; C 4.178 0.383 -0.481; C 2.714 0.771 -0.366; C 1.799 -0.428 -0.126; H 4.525 -0.109 0.431; H 4.814 1.254 -0.653; H 4.335 -0.314 -1.309; H 2.585 1.490 0.448; H 2.400 1.292 -1.276; H 1.918 -1.161 -0.934; H 2.101 -0.948 0.791; C -1.366 1.687 1.576; O -0.157 1.042 1.245; H -1.203 2.275 2.479; H -2.166 0.965 1.768; H -1.687 2.355 0.772; C -0.850 0.081 -2.552; O -0.588 0.735 -1.334; H -1.517 -0.774 -2.410; H -1.328 0.792 -3.227; H 0.074 -0.271 -3.024; C -0.758 -2.255 1.255; O -0.931 -1.337 0.202; H 0.168 -2.827 1.139; H -1.596 -2.953 1.243; H -0.737 -1.755 2.229"}}, {"species": "SiH(OMe)3", "name": "trimethoxysilane", "formula": "C3H10O3Si", "spin": "singlet", "starts_relaxed": {"by the learned potential": 32, "by DFT, until clearly higher": 3}, "in_PBE0-D3(BJ)": {"bonds_to_the_centre": [{"ligand": "H", "count": 1, "distances_Å": {"Si–H": 1.477}, "bond_order": 0.85, "relaxed_force_constant_N_per_m": 290, "ligand's_intrinsic_charge_e": -0.2}, {"ligand": "OMe", "count": 2, "distances_Å": {"Si–O": 1.624}, "bond_order": 0.8, "relaxed_force_constant_N_per_m": 497, "ligand's_intrinsic_charge_e": -0.45}, {"ligand": "OMe", "count": 1, "distances_Å": {"Si–O": 1.636}, "bond_order": 0.75, "relaxed_force_constant_N_per_m": 469, "ligand's_intrinsic_charge_e": -0.47}], "angles_degrees": {"H–Si–O": [106, 110, 114], "O–Si–O": [106, 108, 113]}, "centre's_charge_e": {"intrinsic": 1.57, "Bader": 3.15}, "dipole_moment_D": 1.27, "highest_filled_level_eV": -8.22, "orbital_gap_eV": 8.08, "zero_point_energy_kJ_per_mol": 360.3, "entropy_at_298_K_J_per_mol_K": 430, "strongest_harmonic_infrared_bands_[cm⁻¹,km/mol]": [[875, 225], [897, 215], [1148, 541], [1218, 302], [3023, 134]], "atoms_Å": "Si 0.000 0.000 0.000; H 0.276 -0.875 -1.157; C 1.457 1.952 1.131; O 1.268 1.010 0.096; H 0.607 2.637 1.208; H 2.352 2.531 0.902; H 1.593 1.454 2.094; C -1.751 1.474 -1.395; O -1.428 0.768 -0.219; H -1.520 0.891 -2.294; H -1.207 2.421 -1.449; H -2.820 1.685 -1.387; C -1.235 -1.589 1.790; O -0.129 -0.802 1.408; H -1.082 -1.913 2.819; H -1.325 -2.478 1.158; H -2.165 -1.020 1.731"}}, {"species": "propene", "name": "propene", "formula": "C3H6", "smiles": "C=CC", "spin": "singlet"}], "run_times": ["search over shapes, conformers and spins, with the learned potential OrbMol-v2, 3 runs (9 to 26 atoms): 18 to 84 s each on 4 vCPUs (AMD EPYC).", "PBE0-D3(BJ) relaxations and vibrations, in the DFT code, 2 runs (17 to 26 atoms): 52 to 113 s each on 8 vCPUs (AMD EPYC).", "single points in four functionals, with PBE0's charges and bond orders, in the DFT code, 3 runs (17 to 26 atoms): 43 to 95 s each on 8 vCPUs (AMD EPYC).", "PBE0-D3(BJ) relaxations and vibrations, in the DFT code (9 atoms): 12 s on 4 vCPUs (AMD EPYC).", "single points in four functionals, with PBE0's charges and bond orders, in the DFT code (9 atoms): 27 s on 4 vCPUs (AMD EPYC).", "CCSD(T) in a triple-zeta basis, and MP2 in a quadruple-zeta one, in the DFT code (26 atoms): 24 s on one H200.", "CCSD(T) in a triple-zeta basis, and MP2 in a quadruple-zeta one, in the DFT code (17 atoms): 108 s on 16 vCPUs (AMD EPYC).", "CCSD(T) in a triple-zeta basis, and MP2 in a quadruple-zeta one, in the DFT code (9 atoms): 7 s on 8 vCPUs (AMD EPYC).", "search for the saddle point, with the learned potential OrbMol-v2 (26 atoms): 405 s on 4 vCPUs (Intel Xeon).", "PBE0-D3(BJ) saddle search and vibrations, in the DFT code (26 atoms): 115 s on 8 vCPUs (AMD EPYC).", "CCSD(T) in a triple-zeta basis, and MP2 in a quadruple-zeta one, in the DFT code (26 atoms): 24 s on one H100."]}